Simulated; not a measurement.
{"formula": "Zr4RhPd", "space_group": "P4/mcc", "property": "relaxed structure and formation energy", "method": {"name": "r²SCAN", "program": "dft", "known_error": "On alloys and other crystals with few anions or none in our tests, it missed measured formation enthalpies by 0.05 eV per atom and volumes by 1.5% on average. Its competing phases and elements may have used any of our builds. Put on one zero, their energies agreed within 0.13 meV per atom in nine of ten, but about one magnetic run in fifty ended in another state."}, "notes": ["A learned potential took the relaxation's first steps, and DFT finished it. No distortion of lower symmetry was looked for, except any that an order of spins or orbitals brings, so the crystal may be unstable against one.", "The hull is built from a list of measured and predicted phases of these elements, in the same method. Most of those were relaxed by a learned potential and then loosely by DFT, which in a few left the potential's cell as it was.", "In our tests the cohesive energies of 22 transition metals missed by 0.4 eV per atom on average, and a compound carries its elements' errors in proportion.", "The states at the Fermi level are averaged over about 0.1 eV.", "The formation energy is relative to ω-Zr (lower in r²SCAN than its usual form), fcc Rh and fcc Pd (ferromagnetic in r²SCAN, unlike the real metal; the moments lower that metal by about 10 meV per Pd atom)."], "values": {"formation_energy_eV_per_atom": -0.533, "energy_above_hull_meV_per_atom": 10, "cohesive_energy_eV_per_atom": 5.92, "band_gap_eV": 0.0, "states_at_fermi_level_per_eV_per_atom": 1.2, "unenhanced_sommerfeld_coefficient_mJ_per_K2_per_mol_of_atoms": 2.83, "density_g_per_cm3": 7.95, "volume_Å3_per_atom": 19.99, "magnetic_order": "none", "dimensions_of_bonding": 3, "is_polar": false, "nearest_neighbours_Å": {"Pd–Pd": 2.76, "Rh–Rh": 2.76, "Zr–Rh": 2.79}, "neighbours": {"Zr": "2 Rh at 2.79 Å, 2 Pd at 2.87 Å and 11 Zr at 3.01 to 3.56 Å", "Rh": "2 Rh at 2.76 Å and 8 Zr at 2.79 Å", "Pd": "2 Pd at 2.76 Å and 8 Zr at 2.87 Å"}, "lowest_mixture_of_other_formulas": [{"formula": "Zr2Pd", "space_group": "I4/mmm", "share_of_atoms": 0.5, "formation_energy_eV_per_atom": -0.49, "structure_is_from": "the Materials Project"}, {"formula": "Zr2Rh", "space_group": "I4/mmm", "share_of_atoms": 0.5, "formation_energy_eV_per_atom": -0.591, "structure_is_by_analogy": true}], "energy_above_that_mixture_meV_per_atom": 8}, "structure": {"cell": {"a": 6.591, "c": 5.521}, "sites": [["Zr", "8m", 0.1567, 0.3334, 0], ["Rh", "2a", 0, 0, 0.25], ["Pd", "2c", 0.5, 0.5, 0.25]], "relaxed_in": "r²SCAN", "before_relaxation": {"source": "a calculated one from the Alexandria database", "space_group": "P4/mcc", "cell": {"a": 6.629, "c": 5.531}, "sites": [["Zr", "8m", 0.1565, 0.3344, 0], ["Rh", "2a", 0, 0, 0.25], ["Pd", "2c", 0.5, 0.5, 0.25]]}}, "notes_on_the_results": {"notes": ["The crystal lies 10 meV per atom above another structure of this formula, one from OQMD in space group Cmmm. That structure has a formation energy of −0.542 eV per atom and 19.6 Å³ per atom, and is listed with 6 atoms in its primitive cell. On its own mesh of k-points, that structure's gap is zero in r²SCAN.", "The Zr₂Rh in the mixture lies 7 meV per atom below a measured form, which is in space group I4/mcm (COD 1524522).", "No lower state came from starting with parallel or opposed spins."]}, "run_times": {"relaxation_and_ground_state": ["The learned potential PET-MAD, first guess at the structure, which DFT may not use (12 atoms): 7 s on 4 vCPUs (AMD EPYC).", "r²SCAN single point, 15 runs (12 atoms): from 9 s (128 k-points, light settings) to 42 s (128 k-points, spin-polarised, light settings) on 4 vCPUs (Intel Xeon), summing to 6.4 min.", "r²SCAN single point, 3 runs (spin-polarised, light settings): from 13 s (12 atoms, 128 k-points) to 18 s (24 atoms, 64 k-points) on 16 vCPUs, summing to 47 s.", "r²SCAN relaxation (12 atoms, 160 k-points, 5 steps): 7 s on 16 vCPUs (Intel Xeon).", "r²SCAN single point with band energies (12 atoms, 180 k-points, bands at 106 k-points): 10 s on 16 vCPUs (Intel Xeon).", "Together these used 43 vCPU-minutes."]}}